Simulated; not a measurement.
{"formula": "HoN", "space_group": "Fm-3m", "property": "lattice thermal conductivity", "of": {"temperature_K": 300}, "method": {"name": "the phonons' Boltzmann equation with three-phonon, four-phonon and isotope scattering, and wave-like tunnelling between branches, on forces from r²SCAN", "program": "Our DFT code, phono3py 4.13 and FourPhonon 1.3, with our own scripts for the force constants", "known_error": "In our test of r²SCAN near 300 K on 44 crystals that are bonded in three dimensions, it lay typically 13% above single crystals' measured values and 50% above polycrystals', and one in ten was off by a factor of 2."}, "notes": ["In our runs in r²SCAN the transverse optical mode of such rare-earth nitrides was soft, and imaginary in LaN, NdN and SmN, whose measured structures are cubic. Other calculations also find cubic LaN unstable at 0 K, but stable at 500 K (Chen et al., arXiv:2104.12879). So the real mode may be much stiffer at room temperature, and any value that rests on it is doubtful.", "The conductivity is a mean over directions, for the perfect lattice as it is at 0 K, whether or not that survives to this temperature.", "The force constants were fitted to the forces in 72 randomly displaced supercells, with Born charges found by perturbation theory in our DFT code with r²SCAN.", "The strongest bonds set the cubic forces' share, which says little of a loosely held atom.", "The carriers' medians are weighted by the heat that each mode carries, and that of the free path needn't be the product of the other two. These medians follow whichever modes still carry the heat, so more scattering can raise them.", "Branches are counted from the lowest at each wavevector.", "The phonons' mesh has 9,261 wavevectors, and a listed mode's share of the heat is that of all its equivalent wavevectors together. The modes nearest Γ also stand for the longer waves that the mesh misses, so their shares, and those of the lowest frequencies, depend on the mesh.", "Tunnelling between branches is in the conductivity, and is left out of the shares of the heat and of the medians.", "The grains' walls are taken to scatter every phonon.", "The 4f levels of Ho, which scatter phonons and hold heat in a real crystal, are left out.", "Wavevectors q are in the reciprocal axes of the conventional cell.", "Our tests of these vibrations against measurement had no crystal with a partly filled 4f shell in the core.", "The remaining notes are on the crystal's structure and ground state.", "Ho is calculated as trivalent, with its 4f electrons held in the core, so their moment and levels are left out. Its PAW file is pslibrary's, regenerated with an added f projector that was set by agreement with VASP."], "caution": "The crystal's structure or ground state is in some doubt; see the notes after the results.", "values": {"conductivity_W_per_m_K": 22, "isotopically_pure_conductivity_W_per_m_K": 22, "conductivity_in_100_nm_grains_W_per_m_K": 15, "frequency_below_which_heat_is_carried_in_100_nm_grains_cm-1": {"50%": 126, "90%": 350}, "percent_of_heat_by_the_lowest_three_branches_in_100_nm_grains": 84, "lattice_thermal_diffusivity_mm2_per_s": 9.2, "isochoric_heat_capacity_MJ_per_m3_K": 2.44, "heat_carriers": {"median_free_path_nm": 31, "median_speed_km_per_s": 2.7, "median_lifetime_ps": 12, "percent_of_heat_capacity_that_carries_half_the_heat": 6.1}, "frequency_below_which_heat_is_carried_cm-1": {"50%": 116, "90%": 326}, "percent_of_heat_by_frequency_cm-1": {"0 to 50": 16, "50 to 100": 23, "100 to 150": 38, "150 to 200": 10, "200 to 250": 1, "250 to 300": 0, "300 to 350": 4, "350 to 400": 5, "over 400": 2}, "percent_of_heat_by_branch": {"1": 16, "2": 39, "3": 33, "4": 4, "5": 6, "6": 1}, "modes_that_carry_the_most_heat": [{"branch": 3, "at": "q = (1/21, 1/21, 1/21)", "equivalent_wavevectors": 8, "frequency_cm-1": 33, "speed_km_per_s": 5.8, "lifetime_ps": 130, "percent_of_heat": 4.6}, {"branch": 1, "at": "q = (2/21, 0, 0)", "equivalent_wavevectors": 6, "frequency_cm-1": 23, "speed_km_per_s": 3.4, "lifetime_ps": 260, "percent_of_heat": 2.1}, {"branch": 2, "at": "q = (2/21, 0, 0)", "equivalent_wavevectors": 6, "frequency_cm-1": 23, "speed_km_per_s": 3.4, "lifetime_ps": 260, "percent_of_heat": 2.1}, {"branch": 2, "at": "q = (2/21, 2/21, 0)", "equivalent_wavevectors": 12, "frequency_cm-1": 32, "speed_km_per_s": 3.3, "lifetime_ps": 140, "percent_of_heat": 1.8}, {"branch": 3, "at": "q = (1/7, 1/21, 1/21)", "equivalent_wavevectors": 24, "frequency_cm-1": 62, "speed_km_per_s": 5.5, "lifetime_ps": 20, "percent_of_heat": 1.3}, {"branch": 3, "at": "q = (5/21, 1/7, 1/21)", "equivalent_wavevectors": 48, "frequency_cm-1": 107, "speed_km_per_s": 4.8, "lifetime_ps": 13, "percent_of_heat": 1.2}, {"branch": 3, "at": "q = (2/21, 2/21, 0)", "equivalent_wavevectors": 12, "frequency_cm-1": 54, "speed_km_per_s": 5.7, "lifetime_ps": 31, "percent_of_heat": 1.2}, {"branch": 3, "at": "q = (1/7, 1/7, 1/21)", "equivalent_wavevectors": 24, "frequency_cm-1": 82, "speed_km_per_s": 5.4, "lifetime_ps": 20, "percent_of_heat": 1.1}], "heat_capacity_weighted_anharmonic_linewidth_percent_of_frequency": 1.6, "cubic_forces_at_classical_thermal_displacements_percent_of_harmonic": 12, "four_phonon_percent_of_heat_carrying_phonons_scattering": 13, "tunnelling_percent_of_conductivity": 1}, "structure": {"cell": {"a": 4.852}, "sites": [["Ho", "4a", 0, 0, 0], ["N", "4b", 0.5, 0.5, 0.5]], "relaxed_in": "r²SCAN", "starting_structure": "a measured one from the Crystallography Open Database"}, "ground_state": {"method": "r²SCAN", "program": "our DFT code", "energy_above_hull_meV_per_atom": 0, "magnetic_order_without_4f_moments": "none"}, "notes_on_the_results": {"notes": ["The conductivity would be 19% higher without four-phonon scattering, and 7% lower in the relaxation-time approximation.", "Our own correction for the longest sound waves, which phono3py's mesh samples poorly, gives 5% of the conductivity.", "By the fitted force constants, the lowest optical mode at Γ is 187 cm⁻¹, with 92% of its kinetic energy on N; and the lowest mode of the waves that double the cell, at L, is 101 cm⁻¹, moving the atoms mostly across the wavevector, with 100% of its kinetic energy on Ho. A mode can be low because its atoms are heavy, so these shares needn't show which atom is held most loosely.", "A separate calculation of its harmonic spectrum, by frozen waves, found no imaginary mode at its own wavevectors.", "The remaining notes are on the crystal's structure and ground state.", "In r²SCAN, a gap as narrow as this crystal's is often half the real one, or less."]}, "run_times": {"this_property": ["Drawing of randomly displaced supercells: 1 s on 4 vCPUs (AMD EPYC).", "Our DFT code, r²SCAN single point, 66 runs: from 9 s (20 atoms, 80 k-points) to 37 s (30 atoms, 120 k-points) on 16 vCPUs (AMD EPYC), summing to 17 min.", "Our DFT code, r²SCAN single point, 10 runs: from 20 s (16 atoms, 70 k-points) to 23 s (18 atoms, 63 k-points) on 4 vCPUs (AMD EPYC), summing to 3.7 min.", "Our DFT code, r²SCAN DFPT permittivity and Born charges with their ground state (2 atoms, 9×9×9 k-mesh, 14×14×14 k-mesh for the field's response in a reduced basis, 18×18×18 k-mesh for the sum of the electric susceptibility): 28 s on 4 vCPUs (AMD EPYC).", "phono3py and FourPhonon, phonon Boltzmann transport with three-phonon scattering and randomly sampled four-phonon processes, after a fit of force constants to given forces (2 atoms, 9,261 three-phonon q-points): 82 s on 16 vCPUs (Intel Xeon).", "Together these used 5.1 vCPU-hours."]}}